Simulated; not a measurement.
{"formula": "ThV2O6(SeO3)", "space_group": "Pbcm", "property": "orbital make-up of the electronic states", "method": {"name": "r²SCAN, with Löwdin's projections of the states", "program": "our DFT code", "known_error": "In our tests on 61 crystals, our DFT code and VASP agreed within 0.05 eV on a centre and 1 point on a share nine times in ten, but another choice of orbitals often changes a share by 10 to 60% of itself, and typically moves a centre by 0.1 eV, or by 0.3 for an early metal's d and 0.7 for a metal's p."}, "notes": ["Our DFT code projects the states on free atoms' orbitals, made orthogonal by Löwdin's method, and our own script averages over energy, so counts and shares are approximate.", "A shell's centre is the mean energy of the middle 80% of its filled states, over all its element's atoms, and its marks are the means around their 10% and 90% points. Its count includes its share of the bonds, so a formally empty shell has one too.", "What a shell has below the lowest energy that is counted, as in the 2s bands of N, O and F, is left out, so its count can be short.", "Energies are from the valence-band top, and states are counted down to −12 eV. A shell may have gaps between its marks, so its centre is a mean and needn't be a level. Weight in a distant band can pull a mark far out, and the centre too.", "The shares of the highest filled and the lowest empty state are means over any states that are degenerate with them. Those within 0.3 eV can differ, since a flatter band nearby can outweigh that state.", "In reality the 5f states of Th are much changed by spin–orbit coupling and by correlation, which are left out, so their figures are only a rough guide.", "The rest of the states lies in shells that aren't named, such as most elements' outer s, or in no orbital, as between the atoms. Most metals' empty p shells aren't projected on, so their neighbours' counts and shares take in part of that weight.", "The d shell of Th is wide enough to take in part of the neighbours' states, so its weight in the filled states can be too high.", "The f shell of Th is empty in the free atom, so its count is mixed in from other states, and its weight in the filled states depends much on the projection.", "These states are calculated without spin–orbit coupling, which would split Se 4p, Th 5f and Th 6d.", "The remaining notes are on the crystal's structure and ground state.", "In our tests on thirteen oxides of pentavalent V, the gap in r²SCAN was from 13% narrower than the measured one to 30% wider, and more often wider."], "structure": {"cell": {"a": 6.873, "b": 14.521, "c": 7.153}, "sites": [["Th", "4d", 0.1457, 0.0458, 0.25], ["V", "4c", 0.4396, 0.25, 0], ["V", "4d", 0.1971, 0.7704, 0.25], ["Se", "4d", 0.307, 0.456, 0.25], ["O", "4c", 0.7227, 0.25, 0], ["O", "4d", 0.0268, 0.6905, 0.25], ["O", "4d", 0.1007, 0.8746, 0.25], ["O", "4d", 0.4791, 0.0117, 0.25], ["O", "4d", 0.4861, 0.7777, 0.25], ["O", "8e", 0.1745, 0.5105, 0.0749], ["O", "8e", 0.3028, 0.1597, 0.0475]], "relaxed_in": "r²SCAN", "starting_structure": "a measured one from the Crystallography Open Database"}, "values": {"filled_shells": {"Th 6d": {"electrons_per_atom": 1.3, "centre_eV": -3.52, "lower_mark_eV": -5.7, "upper_mark_eV": -1.4}, "Th 5f": {"electrons_per_atom": 0.5, "centre_eV": -2.32, "lower_mark_eV": -4.8, "upper_mark_eV": -0.7}, "V 3d": {"electrons_per_atom": 2.9, "centre_eV": -3.52, "lower_mark_eV": -5.1, "upper_mark_eV": -1.7}, "Se 4p": {"electrons_per_atom": 2.0, "centre_eV": -4.58, "lower_mark_eV": -5.7, "upper_mark_eV": -0.7}, "O 2p": {"electrons_per_atom": 4.7, "centre_eV": -2.49, "lower_mark_eV": -5.0, "upper_mark_eV": -0.7}}, "shares_within_0.3_eV_of_the_valence_band_top_percent": {"O 2p": 71, "Se 4p": 11, "V 3d": 3, "Th 5f": 1, "Th 6d": 1, "the rest": 13}, "shares_within_0.3_eV_of_the_conduction_band_bottom_percent": {"V 3d": 77, "O 2p": 16, "Th 6d": 2, "Th 5f": 2, "the rest": 4}, "shares_of_the_highest_filled_state_percent": {"O 2p": 73, "Se 4p": 10, "V 3d": 2, "Th 5f": 2, "the rest": 12}, "shares_of_the_lowest_empty_state_percent": {"V 3d": 78, "O 2p": 14, "Th 6d": 3, "Th 5f": 1, "Se 4p": 1, "the rest": 2}}, "ground_state": {"method": "r²SCAN", "program": "our DFT code", "energy_above_hull_meV_per_atom": 6, "magnetic_order": "none"}, "run_times": {"this_property": ["Our DFT code, r²SCAN single point with density of states (52 atoms, 48 k-points, 256-point k-mesh for the density of states): 2.7 min on 16 vCPUs (AMD EPYC)."]}}